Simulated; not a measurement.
{"formula": "Bi12GeO20", "space_group": "I23", "property": "the elastic constants, and the bulk, shear and Young's moduli", "method": {"name": "small strains, starting from the crystal as relaxed in BLYP", "program": "our DFT code", "run_in": "BLYP", "as_run": ["Our DFT code strained the relaxed crystal, in BLYP."], "in_general": "The cell is strained slightly along each independent direction, its atoms are relaxed, and the elastic constants are read from the stresses, in the ground state's own method and magnetic order. The moduli are Hill's means for a dense polycrystal at 0 K. They say how a perfect crystal gives at first, and nothing of when it yields or breaks. Our DFT code, VASP or ABINIT gives the forces and stresses, and our own scripts fit the constants to them. Outside our DFT code they also relax the atoms, and they correct VASP's stress for its cutoff."}, "notes": ["Our DFT code strained the relaxed crystal, in BLYP."], "structure": {"cell": {"a": 10.55}, "sites": [["Bi", "24f", 0.0186, 0.1794, 0.6827], ["Ge", "2a", 0, 0, 0], ["O", "8c", 0.0993, 0.0993, 0.0993], ["O", "8c", 0.3053, 0.3053, 0.3053], ["O", "24f", 0.0111, 0.3681, 0.2601]], "relaxed_in": "BLYP", "starting_structure": "a measured one from the Crystallography Open Database"}, "values": {"bulk_modulus_in_GPa": 41, "shear_modulus_in_GPa": 20, "Young's_modulus_in_GPa": 51}, "notes_on_the_results": {"notes": ["Elastic constants in GPa (atoms relaxed under strains of about 1%): C₁₁ = 83.4, C₁₂ = 19.1, C₄₄ = 14.2.", "A polycrystal, by Hill's mean: bulk modulus 40.5 GPa, shear modulus 19.8 GPa, Young's modulus 51.2 GPa, Poisson's ratio 0.29."]}, "run_times": {"this_calculation": ["Our DFT code, BLYP relaxation in a fixed cell for the elastic constants, 3 runs (33 atoms, 32 k-points): from 6 s (1 step) to 2.5 min (10 steps) on 16 vCPUs, summing to 5.0 min."]}}